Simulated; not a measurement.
{"formula": "Cu3ZnCr4O12", "space_group": "Im-3", "property": "orbital make-up of the electronic states", "method": {"name": "r²SCAN+U (U = 3 eV on Cu and 1 eV on Cr), with Löwdin's projections of the states", "program": "our DFT code", "known_error": "In our tests on eleven compounds of Cr to Ni, VASP's U, which acts on other orbitals than our DFT code's, gave the d states 1 to 9 points more of the valence edge, in one made the lowest empty state another band's, and moved the d states' centre up by up to 0.4 eV and the anion's p down by up to 0.6 in the five where those were compared, while another choice of orbitals often changes a share by 10 to 60% of itself."}, "notes": ["Our DFT code projects the states on free atoms' orbitals, made orthogonal by Löwdin's method, and our own script averages over energy, so counts and shares are approximate.", "A shell's centre is the mean energy of the middle 80% of its filled states, over all its element's atoms, and its marks are the means around their 10% and 90% points. Its count includes its share of the bonds, so a formally empty shell has one too.", "What a shell has below the lowest energy that is counted, as in the 2s bands of N, O and F, is left out, so its count can be short.", "In our tests against measurement (in arXiv:1505.05245 and arXiv:2007.11150), r²SCAN put the d states of Zn and Cd 1.6 to 3.2 eV too high.", "Energies are from the Fermi level, and states are counted down to −12 eV, or −17 for Zn 3d. A shell may have gaps between its marks, so its centre is a mean and needn't be a level. Weight in a distant band can pull a mark far out, and the centre too.", "The U lowers the filled states of the shell that it acts on and raises the empty ones, so these figures depend on its size.", "Densities of states are of both spins, and are converged to about 5%, except beside narrow peaks and in dips. Those at the Fermi level are averaged over about 0.1 eV, so beside a steep edge they take in its tail.", "The rest of the states lies in shells that aren't named, such as most elements' outer s, or in no orbital, as between the atoms. Most metals' empty p shells aren't projected on, so their neighbours' counts and shares take in part of that weight.", "The remaining notes are on the crystal's structure and ground state.", "r²SCAN+U can choose the wrong magnetic order, or give one to a crystal that really has none."], "caution": "The crystal's structure or ground state is in some doubt; see the notes after the results.", "structure": {"cell": {"a": 7.202}, "sites": [["Cu", "6b", 0, 0.5, 0.5], ["Zn", "2a", 0, 0, 0], ["Cr", "8c", 0.25, 0.25, 0.25], ["O", "24g", 0, 0.1732, 0.3068]], "relaxed_in": "r²SCAN+U (U = 3 eV on Cu and 1 eV on Cr)", "starting_structure": "a calculated one from the Alexandria database"}, "values": {"filled_shells": {"Cu 3d": {"electrons_per_atom": 9.1, "centre_eV": -4.15, "lower_mark_eV": -6.1, "upper_mark_eV": -2.2}, "Zn 3d": {"electrons_per_atom": 10.0, "centre_eV": -6.37, "lower_mark_eV": -6.7, "upper_mark_eV": -5.5}, "Cr 3d": {"electrons_per_atom": 4.0, "centre_eV": -2.82, "lower_mark_eV": -6.1, "upper_mark_eV": -0.3}, "O 2p": {"electrons_per_atom": 5.0, "centre_eV": -3.79, "lower_mark_eV": -6.3, "upper_mark_eV": -1.2}}, "states_at_the_fermi_level_per_eV_per_atom": 0.49, "mean_states_per_eV_per_atom_in_ranges_from_the_fermi_level": {"−1.5 to 0 eV": 0.5, "−0.3 to 0 eV": 0.47, "0 to 0.3 eV": 0.18, "0 to 1.5 eV": 0.24}, "shares_at_the_fermi_level_percent": {"Cr 3d": 48, "O 2p": 45, "Cu 3d": 3, "the rest": 4}, "states_at_the_fermi_level_per_eV_per_atom_of_its_element": {"Cu 3d": 0.083, "Zn 3d": 0.004, "Cr 3d": 1.18, "O 2p": 0.37}}, "ground_state": {"method": "r²SCAN+U", "program": "our DFT code", "energy_above_hull_meV_per_atom": 128, "magnetic_order": "antiferromagnetic"}, "notes_on_the_results": {"notes": ["Within 1.5 eV of the Fermi level the density of states, per eV and atom and averaged over about 0.1 eV, is highest (0.93) at +0.95 eV. It stays above half of that from +0.78 to +1.08 eV. Within 1.5 eV of the Fermi level it is lowest (0.000) at the upper end of that range.", "The remaining notes are on the crystal's structure and ground state.", "The electrons with a U may settle in several states, and this is the lowest that a search found in this cell.", "The ground state's Fermi level lies about 0.2 eV below a gap of about 0.5 eV, with 2 holes between them for every 40 atoms.", "The crystal comes out as a metal with its U, which suits insulators: a U favours moments, and an order of charges or orbitals that would open a gap can be missed."]}, "run_times": {"this_property": ["Our DFT code, r²SCAN+U single point with density of states (40 atoms, 5×5×5 k-mesh, 9×9×9 k-mesh for the density of states, spin-polarised): 68 s on 16 vCPUs (Intel Xeon)."]}}